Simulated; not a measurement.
{"formula": "Li2CrTiSe4", "space_group": "P2/m", "property": "relaxed structure and formation energy", "method": {"name": "r²SCAN", "program": "dft", "known_error": "On magnetic metals in our tests, it missed measured formation enthalpies by 0.08 eV per atom and volumes by 2% on average. Its competing phases and elements may have used any of our builds. Put on one zero, their energies agreed within 0.13 meV per atom in nine of ten, but about one magnetic run in fifty ended in another state."}, "notes": ["A learned potential took the relaxation's first steps, and DFT finished it. No distortion of lower symmetry was looked for, except any that an order of spins or orbitals brings, so the crystal may be unstable against one.", "The hull is built from a list of measured and predicted phases of these elements, in the same method. Most of those were relaxed by a learned potential and then loosely by DFT, which in a few left the potential's cell as it was.", "In our tests the cohesive energies of 22 transition metals missed by 0.4 eV per atom on average, and a compound carries its elements' errors in proportion.", "The states at the Fermi level are averaged over about 0.1 eV.", "A label such as Li1 counts that element's sites, in the structure's order.", "Our list of phases has no other structure of this formula, so none was compared.", "Without a U, r²SCAN can turn an insulating sulfide or selenide with moments into a metal, as r²SCAN did GaV₄S₈ in our tests, though most such metals had no gap in HSE06 either.", "r²SCAN can give a metal moments that are too large, or that the real one lacks, and can choose the wrong order."], "caution": "Some of these results are doubtful; see the notes after them.", "structure": {"cell": {"a": 6.481, "b": 3.706, "c": 6.665, "beta": 108.8}, "sites": [["Li", "1a", 0, 0, 0], ["Li", "1e", 0.5, 0.5, 0], ["Cr", "1f", 0, 0.5, 0.5], ["Ti", "1g", 0.5, 0, 0.5], ["Se", "2m", 0.2385, 0, 0.7283], ["Se", "2n", 0.2509, 0.5, 0.2684]], "relaxed_in": "r²SCAN", "before_relaxation": {"source": "a calculated one from the Alexandria database", "space_group": "P2/m", "cell": {"a": 6.476, "b": 3.714, "c": 6.663, "beta": 108.56}, "sites": [["Li", "1a", 0, 0, 0], ["Li", "1e", 0.5, 0.5, 0], ["Cr", "1f", 0, 0.5, 0.5], ["Ti", "1g", 0.5, 0, 0.5], ["Se", "2m", 0.2401, 0, 0.7283], ["Se", "2n", 0.2518, 0.5, 0.2676]]}}, "values": {"formation_energy_eV_per_atom": -1.236, "energy_above_hull_meV_per_atom": 33, "cohesive_energy_eV_per_atom": 3.92, "band_gap_eV": 0.0, "states_at_fermi_level_per_eV_per_atom": 0.28, "unenhanced_sommerfeld_coefficient_mJ_per_K2_per_mol_of_atoms": 0.65, "density_g_per_cm3": 4.71, "volume_Å3_per_atom": 18.94, "magnetic_order": "ferromagnetic", "kind_of_order_is_decided_in_this_method": false, "net_moment_μB_per_formula_unit": 4.0, "dimensions_of_bonding": 3, "is_polar": false, "nearest_neighbours_Å": {"Cr–Se": 2.57, "Ti–Se": 2.61, "Li–Se": 2.72}, "neighbours": {"Li1": "6 Se (4 at 2.72 and 2 at 2.73 Å) [LiSe₆ octahedron, angles 85 to 95°]", "Li2": "6 Se (4 at 2.76 and 2 at 2.77 Å) [LiSe₆ octahedron, angles 84 to 96°]", "Cr": "6 Se (4 at 2.57 and 2 at 2.58 Å) [CrSe₆ octahedron]", "Ti": "6 Se (4 at 2.61 and 2 at 2.62 Å) [TiSe₆ octahedron]", "Se1": "2 Cr at 2.57 Å, 1 Ti at 2.62 Å and 3 Li (1 at 2.73 and 2 at 2.76 Å)", "Se2": "1 Cr at 2.58 Å, 2 Ti at 2.61 Å and 3 Li (2 at 2.72 and 1 at 2.77 Å)"}, "shortest_distances_of_other_pairs_Å": {"Li–Li": 3.71, "Cr–Cr": 3.71, "Ti–Ti": 3.71, "Cr–Ti": 3.73, "Li–Cr": 3.81, "Li–Ti": 3.81}, "lowest_mixture_of_other_formulas": [{"formula": "LiCrSe2", "space_group": "P-3m1", "share_of_atoms": 0.5, "formation_energy_eV_per_atom": -1.118, "structure_is_by_analogy": true}, {"formula": "LiTiSe2", "space_group": "P-3m1", "share_of_atoms": 0.5, "formation_energy_eV_per_atom": -1.42, "structure_is_from": "the Materials Project"}], "energy_above_that_mixture_meV_per_atom": 33}, "notes_on_the_results": {"notes": ["Through its 6 Se, Li1 shares edges with 6 Li, 4 Cr and 2 Ti, and corners with 6 Ti. Through its 6 Se, Li2 shares edges with 6 Li, 2 Cr and 4 Ti, and corners with 6 Cr. Through its 6 Se, Cr shares edges with 6 Li, 2 Cr and 4 Ti, and corners with 6 Li. Through its 6 Se, Ti shares edges with 6 Li, 4 Cr and 2 Ti, and corners with 6 Li.", "The formation energy is relative to bcc Li, antiferromagnetic bcc Cr, ω-Ti (lower in r²SCAN than its usual form) and trigonal Se.", "The magnetic order is undecided, since the lowest states are too close to rank with confidence.", "The gap depends on the order: in r²SCAN and on the same k-points, another state, with opposed spins and no net moment, has a gap of 0.27 eV.", "It has no gap, as the valence and conduction bands overlap, by at least 0.64 eV."]}, "run_times": {"relaxation_and_ground_state": ["The learned potential PET-OMat, first guess at the structure, which DFT may not use (8 atoms): 10 s on 4 vCPUs (AMD EPYC).", "r²SCAN single point (8 atoms, 60 k-points, spin-polarised): 21 s on 4 vCPUs (Intel Xeon).", "r²SCAN single point, 22 runs (spin-polarised): from 10 s (8 atoms, 324 k-points, light settings) to 7.5 min (32 atoms, 192 k-points) on 16 vCPUs, summing to 18 min.", "r²SCAN relaxation, 6 runs (spin-polarised): from 20 s (8 atoms, 250 k-points, 6 steps) to 6.2 min (32 atoms, 36 k-points, 13 steps) on 16 vCPUs, summing to 9.8 min.", "r²SCAN single point with band energies, 4 runs (8 atoms, 768 k-points, spin-polarised): from 22 s (bands at 15 k-points) to 72 s (bands at 16 k-points) on 16 vCPUs (Intel Xeon), summing to 2.5 min.", "Together these used 8.2 vCPU-hours."]}}